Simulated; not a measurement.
{"formula": "NiCu2Au4", "space_group": "I4/mmm", "property": "orbital make-up of the electronic states", "method": {"name": "r²SCAN, with Löwdin's projections of the states", "program": "our DFT code", "known_error": "In our tests on 61 crystals, our DFT code and VASP agreed within 0.05 eV on a centre and 1 point on a share nine times in ten, but another choice of orbitals often changes a share by 10 to 60% of itself, and typically moves a centre by 0.1 eV, or by 0.3 for an early metal's d and 0.7 for a metal's p."}, "notes": ["Our DFT code projects the states on free atoms' orbitals, made orthogonal by Löwdin's method, and our own script averages over energy, so counts and shares are approximate.", "A shell's centre is the mean energy of the middle 80% of its filled states, over all its element's atoms, and its marks are the means around their 10% and 90% points. Its count includes its share of the bonds, so a formally empty shell has one too.", "Energies are from the Fermi level, and states are counted down to −12 eV. A shell may have gaps between its marks, so its centre is a mean and needn't be a level. Weight in a distant band can pull a mark far out, and the centre too.", "Densities of states are of both spins, and are converged to about 5%, except beside narrow peaks and in dips. Those at the Fermi level are averaged over about 0.1 eV, so beside a steep edge they take in its tail.", "These states are calculated without spin–orbit coupling, which would split Au 5d."], "caution": "Some of these results are doubtful; see the notes after them.", "structure": {"cell": {"a": 5.615, "c": 7.004}, "sites": [["Ni", "2a", 0, 0, 0], ["Cu", "4c", 0, 0.5, 0], ["Au", "8f", 0.25, 0.25, 0.25]], "relaxed_in": "r²SCAN", "starting_structure": "a calculated one from the Alexandria database"}, "values": {"filled_shells": {"Ni 3d": {"electrons_per_atom": 9.0, "centre_eV": -1.06, "lower_mark_eV": -3.4, "upper_mark_eV": -0.5}, "Cu 3d": {"electrons_per_atom": 9.8, "centre_eV": -2.47, "lower_mark_eV": -4.5, "upper_mark_eV": -1.6}, "Au 5d": {"electrons_per_atom": 9.7, "centre_eV": -4.59, "lower_mark_eV": -6.3, "upper_mark_eV": -2.3}}, "states_at_the_fermi_level_per_eV_per_atom": 0.39, "mean_states_per_eV_per_atom_in_ranges_from_the_fermi_level": {"−1.5 to 0 eV": 0.99, "−0.3 to 0 eV": 0.42, "0 to 0.3 eV": 0.33, "0 to 1.5 eV": 0.31}, "shares_at_the_fermi_level_percent": {"Ni 3d": 35, "Au 5d": 14, "Cu 3d": 10, "the rest": 42}, "states_at_the_fermi_level_per_eV_per_atom_of_its_element": {"Ni 3d": 0.94, "Cu 3d": 0.13, "Au 5d": 0.092}}, "ground_state": {"method": "r²SCAN", "program": "our DFT code", "energy_above_hull_meV_per_atom": 66, "magnetic_order": "none"}, "notes_on_the_results": {"notes": ["Within 1.5 eV of the Fermi level the density of states, per eV and atom and averaged over about 0.1 eV, is highest (2.29) at −0.85 eV. It stays above half of that from −1.03 to −0.58 eV. Within 1.5 eV of the Fermi level it is lowest (0.24) at the upper end of that range.", "The rest of the states lies in shells that aren't named, such as most elements' outer s, or in no orbital, as between the atoms. At the Fermi level it is so large that the named shells are a poor description. Most metals' empty p shells aren't projected on, so their neighbours' counts and shares take in part of that weight."]}, "run_times": {"this_property": ["Our DFT code, r²SCAN single point with density of states (7 atoms, 9×9×9 k-mesh, 17×17×17 k-mesh for the density of states): 21 s on 16 vCPUs (Intel Xeon)."]}}